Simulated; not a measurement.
{"material": "amorphous Zr₀.₉P₀.₁O₂.₀₅ on Si", "family": "amorphous insulators on silicon, germanium and other cubic channels", "design": {"channel": "Si", "host": "Zr", "guest": "P", "share": 0.1, "nitrogen": 0}, "what": "one periodic stack of amorphous Zr₀.₉P₀.₁O₂.₀₅ and Si(001), with two interfaces", "formula": "Zr33O92P4Si88", "method": "A stack is periodic, with two abrupt interfaces on Si(001), and has no native oxide, interlayer, hydrogen or fixed charge. The insulator has just enough extra anions to take the electrons of the faces' cut bonds. The insulator was melted and quenched between the faces by the learned potential PET-MAD, with every mass set to 25 u, under restraints that keep the channel whole, its back bonds free of anions, the anions apart and the film unpolarised. Then r²SCAN relaxed it for up to about eight steps at one k-point, with the channel's inner planes held, and lined up the two sides by the potentials at their atoms. The insulator's edges are medians over 6 cells of the glass alone, which PET-MAD quenched and r²SCAN relaxed. They are from PBE0 with 1/ε∞ of exact exchange, in one snapshot of PET-MAD's zero-point and 300 K vibrations. The channel's edges are HSE06's at r²SCAN's lattice, with the valence edge raised as spin–orbit coupling raises r²SCAN's. The code is our DFT code, but for the channel's lattice and spin–orbit shift and the glass's ε∞, which are VASP's.", "check_against_measurements": {"summary": "This method failed its check, against internal photoemission from one group on 12 channels and photoemission from seven groups on silicon. Between channels, a change in the insulator's conduction edge over the channel's valence edge was 0.68 eV off (root mean square), where 0.5 was allowed and predicting no change gives 0.70. A change of insulator was 0.69 eV off for electrons, against 0.64, and 0.87 for holes, against 0.92. Without silica, both were about twice as far off as predicting no change. Against internal photoemission, the conduction edges of insulators other than silica lay 0.5 eV too low on silicon, on average, and 0.5 eV too high on germanium. Barriers for holes were 0.7 eV too high on average, and Al₂O₃'s and HfO₂'s on silicon 0.9 to 2.3 eV too high. Nine of the alloy channels weren't compared, SiGe among them. The channel's gap, which the barrier for electrons subtracts, is unchecked, as are the density, the permittivity and the bonds.", "properties": {}}, "caveats": ["The potential feels no long-range field, and it sets where the ions near the interface end up, and so the interface's dipole. Melting eight pairs again in r²SCAN moved their mean barriers by up to 0.7 eV, and the standard errors leave that out.", "A stack has a gap if r²SCAN gives it over 0.3 eV at its one k-point. The others are averaged in, and the mean is unsound if they are the majority.", "By our own rule, a cell is partly crystallised if its cations' strongest Bragg peak is over half a perfect crystal's. Glassy ones have 0.15 to 0.4 of it, and some lie between.", "The hybrid's gaps of these glasses can miss those of real films by about 2 eV either way. Silica's is 9.9 eV against a measured 8.9 (Afanas'ev and Stesmans, 2000)."], "why_null": "On silicon, melts by this potential put the conduction edges of Al₂O₃, AlN and ZrO₂ 0.9 to 1.7 eV below those from internal photoemission, so such melts' barriers are left null where the cations are mostly Al or mostly Zr.", "against_photoemission": "This very pair wasn't compared. In the check's ZrO₂ on Si, the insulator's conduction edge over the channel's valence edge is 0.57 eV below the median of 3 series of measurements (whose values span 1.0 eV), and the barrier for holes is 0.30 eV above the median of 3 series of measurements (whose values span 0.6 eV). This design may miss by another amount.", "this_stack": {"electron_barrier_ev": null, "hole_barrier_ev": null, "r2scan_gap_at_one_k_point_ev": 0.333}, "mean_of_all_stacks": {"electron_barrier_ev": null, "hole_barrier_ev": null, "percent_with_a_gap": 90.0}, "partly_crystallised": false, "strongest_bragg_peak_of_the_cations": 0.363, "mean_atom_of_the_channel_faces": {"bonds_to_insulator_anions": 2.0, "bonds_to_insulator_cations": 0.0, "bonds_along_the_face": 0.0, "share_with_under_four_bonds": 0.0}, "largest_force_left_ev_angstrom": 0.108, "quench_ps": 13.8, "structure_from_learned_potential": {"lattice_angstrom": [[10.88, 0.0, 0.0], [0.0, 10.88, 0.0], [0.0, 0.0, 31.889]], "sites_fractional": [["Si", 0.9861, 0.9676, 0.4266], ["Si", 0.2774, 0.2579, 0.4289], ["Si", 0.0177, 0.5164, 0.4288], ["Si", 0.2181, 0.7289, 0.4249], ["Si", 0.5108, 0.0236, 0.4261], ["Si", 0.7313, 0.2169, 0.4296], ["Si", 0.4691, 0.4803, 0.4288], ["Si", 0.764, 0.7756, 0.4309], ["Si", 0.1257, 0.3685, 0.3875], ["Si", 0.3774, 0.128, 0.3803], ["Si", 0.1178, 0.8663, 0.3794], ["Si", 0.3678, 0.6215, 0.3843], ["Si", 0.6243, 0.3725, 0.3883], ["Si", 0.8765, 0.1175, 0.3856], ["Si", 0.621, 0.8752, 0.3857], ["Si", 0.8698, 0.6248, 0.3873], ["Si", 0.999, 0.2478, 0.3433], ["Si", 0.2482, 0.9983, 0.341], ["Si", 0.9913, 0.7423, 0.3399], ["Si", 0.2454, 0.4952, 0.3418], ["Si", 0.5041, 0.2541, 0.3407], ["Si", 0.7482, 0.9976, 0.3419], ["Si", 0.4975, 0.748, 0.3429], ["Si", 0.7473, 0.4981, 0.3439], ["Si", 0.125, 0.125, 0.2985], ["Si", 0.375, 0.375, 0.2985], ["Si", 0.125, 0.625, 0.2985], ["Si", 0.375, 0.875, 0.2985], ["Si", 0.625, 0.125, 0.2985], ["Si", 0.875, 0.375, 0.2985], ["Si", 0.625, 0.625, 0.2985], ["Si", 0.875, 0.875, 0.2985], ["Si", 0.0, 0.0, 0.2559], ["Si", 0.25, 0.25, 0.2559], ["Si", 0.0, 0.5, 0.2559], ["Si", 0.25, 0.75, 0.2559], ["Si", 0.5, 0.0, 0.2559], ["Si", 0.75, 0.25, 0.2559], ["Si", 0.5, 0.5, 0.2559], ["Si", 0.75, 0.75, 0.2559], ["Si", 0.125, 0.375, 0.2132], ["Si", 0.375, 0.125, 0.2132], ["Si", 0.125, 0.875, 0.2132], ["Si", 0.375, 0.625, 0.2132], ["Si", 0.625, 0.375, 0.2132], ["Si", 0.875, 0.125, 0.2132], ["Si", 0.625, 0.875, 0.2132], ["Si", 0.875, 0.625, 0.2132], ["Si", 0.0, 0.25, 0.1706], ["Si", 0.25, 0.0, 0.1706], ["Si", 0.0, 0.75, 0.1706], ["Si", 0.25, 0.5, 0.1706], ["Si", 0.5, 0.25, 0.1706], ["Si", 0.75, 0.0, 0.1706], ["Si", 0.5, 0.75, 0.1706], ["Si", 0.75, 0.5, 0.1706], ["Si", 0.125, 0.125, 0.1279], ["Si", 0.375, 0.375, 0.1279], ["Si", 0.125, 0.625, 0.1279], ["Si", 0.375, 0.875, 0.1279], ["Si", 0.625, 0.125, 0.1279], ["Si", 0.875, 0.375, 0.1279], ["Si", 0.625, 0.625, 0.1279], ["Si", 0.875, 0.875, 0.1279], ["Si", 0.9956, 0.0011, 0.0825], ["Si", 0.2556, 0.2451, 0.0877], ["Si", 0.9965, 0.5001, 0.0869], ["Si", 0.2562, 0.7522, 0.0864], ["Si", 0.5006, 0.0036, 0.0831], ["Si", 0.7493, 0.2478, 0.0814], ["Si", 0.4992, 0.5065, 0.0858], ["Si", 0.7557, 0.7501, 0.084], ["Si", 0.1285, 0.3729, 0.05], ["Si", 0.3799, 0.1375, 0.0401], ["Si", 0.1355, 0.8759, 0.0441], ["Si", 0.3899, 0.6444, 0.0418], ["Si", 0.619, 0.3833, 0.0423], ["Si", 0.8749, 0.1253, 0.034], ["Si", 0.6352, 0.8828, 0.0421], ["Si", 0.8843, 0.6238, 0.0406], ["Si", 0.0363, 0.2419, 0.0007], ["Si", 0.235, 0.0261, 0.0014], ["Si", 0.0556, 0.7122, 0.0037], ["Si", 0.2538, 0.5061, 0.0127], ["Si", 0.4579, 0.3079, 0.9979], ["Si", 0.7476, 0.9897, 0.989], ["Si", 0.5441, 0.7468, 0.9941], ["Si", 0.7318, 0.5201, 0.9999], ["Zr", 0.8559, 0.3796, 0.5149], ["O", 0.4302, 0.2235, 0.6986], ["O", 0.3632, 0.7352, 0.8221], ["O", 0.213, 0.6051, 0.6235], ["O", 0.6997, 0.9333, 0.7927], ["O", 0.2562, 0.1988, 0.8827], ["O", 0.6384, 0.1276, 0.7434], ["O", 0.9678, 0.3242, 0.8619], ["O", 0.6588, 0.4343, 0.7893], ["O", 0.4636, 0.4802, 0.8282], ["O", 0.0639, 0.5174, 0.8288], ["O", 0.0701, 0.999, 0.4662], ["Zr", 0.0214, 0.041, 0.7705], ["O", 0.3895, 0.46, 0.7342], ["O", 0.7808, 0.2552, 0.5693], ["Zr", 0.6359, 0.094, 0.8169], ["Zr", 0.0541, 0.6923, 0.6309], ["P", 0.5685, 0.386, 0.8234], ["O", 0.5096, 0.5532, 0.47], ["Zr", 0.1892, 0.0359, 0.9051], ["O", 0.5134, 0.6134, 0.6785], ["O", 0.1613, 0.4714, 0.7072], ["O", 0.1573, 0.9081, 0.7718], ["O", 0.3125, 0.1547, 0.7676], ["O", 0.899, 0.887, 0.7502], ["P", 0.1847, 0.2709, 0.6225], ["O", 0.8725, 0.1284, 0.7316], ["Zr", 0.54, 0.81, 0.7993], ["O", 0.7408, 0.0297, 0.5841], ["O", 0.5149, 0.2775, 0.9527], ["O", 0.7025, 0.736, 0.4744], ["O", 0.0342, 0.2423, 0.6225], ["Zr", 0.9071, 0.1382, 0.8637], ["Zr", 0.4709, 0.8081, 0.6774], ["O", 0.6269, 0.3569, 0.8652], ["O", 0.6338, 0.7709, 0.6438], ["Zr", 0.6239, 0.5615, 0.7347], ["O", 0.9458, 0.6397, 0.7715], ["O", 0.806, 0.1902, 0.6415], ["O", 0.0697, 0.0171, 0.7033], ["Zr", 0.1694, 0.8565, 0.7058], ["O", 0.1454, 0.8454, 0.8878], ["O", 0.4316, 0.9864, 0.4664], ["O", 0.5412, 0.8124, 0.9488], ["Zr", 0.3449, 0.5576, 0.7861], ["O", 0.6454, 0.3776, 0.7116], ["O", 0.0208, 0.784, 0.9619], ["Zr", 0.2683, 0.3066, 0.7311], ["O", 0.4258, 0.4262, 0.6411], ["O", 0.2813, 0.992, 0.8481], ["O", 0.0847, 0.2316, 0.7452], ["Zr", 0.9775, 0.7605, 0.9033], ["O", 0.8009, 0.8844, 0.9572], ["P", 0.7299, 0.1606, 0.601], ["O", 0.7943, 0.2533, 0.4731], ["O", 0.2467, 0.1736, 0.4685], ["Zr", 0.0553, 0.3362, 0.8043], ["O", 0.7046, 0.7043, 0.5718], ["Zr", 0.8742, 0.379, 0.6198], ["Zr", 0.2741, 0.9623, 0.605], ["Zr", 0.7756, 0.2898, 0.7486], ["O", 0.807, 0.2448, 0.9112], ["O", 0.1757, 0.6593, 0.7816], ["O", 0.2813, 0.9795, 0.9559], ["O", 0.372, 0.3703, 0.441], ["Zr", 0.3528, 0.1578, 0.8335], ["O", 0.2447, 0.1442, 0.609], ["O", 0.1327, 0.1319, 0.9867], ["Zr", 0.7663, 0.8546, 0.6085], ["O", 0.7846, 0.2053, 0.8077], ["O", 0.9181, 0.4012, 0.7669], ["O", 0.9495, 0.5395, 0.6457], ["O", 0.8153, 0.8025, 0.8742], ["Zr", 0.9589, 0.53, 0.7109], ["O", 0.4731, 0.0026, 0.7954], ["Zr", 0.8399, 0.8087, 0.8052], ["O", 0.5122, 0.2652, 0.8047], ["O", 0.5946, 0.1876, 0.6135], ["O", 0.7788, 0.4598, 0.957], ["O", 0.7906, 0.9399, 0.6658], ["O", 0.4974, 0.5921, 0.5661], ["O", 0.2571, 0.8104, 0.4642], ["O", 0.9268, 0.9779, 0.8228], ["O", 0.3074, 0.7208, 0.6967], ["Zr", 0.2136, 0.8329, 0.8284], ["O", 0.4802, 0.6647, 0.7602], ["P", 0.0507, 0.6296, 0.8025], ["O", 0.3457, 0.4075, 0.9879], ["O", 0.1217, 0.6211, 0.4397], ["Zr", 0.6123, 0.626, 0.5166], ["O", 0.9606, 0.4608, 0.4712], ["O", 0.6319, 0.6266, 0.9886], ["O", 0.8742, 0.8746, 0.4401], ["Zr", 0.6013, 0.6009, 0.6146], ["O", 0.7842, 0.5921, 0.7114], ["O", 0.727, 0.0511, 0.8732], ["Zr", 0.5525, 0.3176, 0.6591], ["O", 0.3395, 0.9532, 0.7009], ["O", 0.237, 0.3839, 0.7924], ["Zr", 0.6694, 0.8883, 0.908], ["Zr", 0.4498, 0.0678, 0.7338], ["O", 0.6912, 0.4381, 0.6272], ["O", 0.5682, 0.9005, 0.7224], ["Zr", 0.006, 0.1869, 0.6855], ["Zr", 0.9138, 0.4075, 0.9177], ["O", 0.1895, 0.2444, 0.6744], ["O", 0.2524, 0.9507, 0.5451], ["O", 0.6214, 0.1181, 0.4393], ["O", 0.9649, 0.5832, 0.9058], ["O", 0.0109, 0.0588, 0.9062], ["O", 0.0171, 0.3276, 0.9598], ["O", 0.946, 0.4295, 0.5668], ["O", 0.6533, 0.0569, 0.9545], ["O", 0.1525, 0.5998, 0.99], ["O", 0.572, 0.8327, 0.8588], ["O", 0.9034, 0.3488, 0.691], ["Zr", 0.3067, 0.5461, 0.672], ["Zr", 0.2505, 0.987, 0.485], ["O", 0.1572, 0.8635, 0.6396], ["O", 0.0488, 0.7092, 0.6942], ["O", 0.0262, 0.7429, 0.8317], ["O", 0.9323, 0.7938, 0.6006], ["O", 0.5105, 0.1275, 0.8683], ["Zr", 0.6293, 0.2034, 0.9124], ["Zr", 0.7527, 0.973, 0.723], ["O", 0.4277, 0.8882, 0.6232], ["O", 0.6944, 0.7021, 0.7857], ["O", 0.7169, 0.4845, 0.5191], ["O", 0.0661, 0.1547, 0.8204]]}, "structure_after_r2scan": {"lattice_angstrom": [[10.88, 0.0, 0.0], [0.0, 10.88, 0.0], [0.0, 0.0, 31.889]], "sites_fractional": [["Si", 0.9846, 0.9675, 0.4266], ["Si", 0.2767, 0.2587, 0.4288], ["Si", 0.0164, 0.5181, 0.4293], ["Si", 0.2172, 0.7295, 0.4252], ["Si", 0.5097, 0.0248, 0.427], ["Si", 0.7309, 0.217, 0.4296], ["Si", 0.4671, 0.4813, 0.4284], ["Si", 0.7624, 0.7763, 0.4313], ["Si", 0.1239, 0.3693, 0.3875], ["Si", 0.3762, 0.1277, 0.3802], ["Si", 0.1176, 0.8674, 0.3792], ["Si", 0.367, 0.6232, 0.3838], ["Si", 0.6243, 0.3737, 0.3885], ["Si", 0.8761, 0.1183, 0.3853], ["Si", 0.6194, 0.8754, 0.3858], ["Si", 0.8681, 0.6253, 0.3873], ["Si", 0.9991, 0.248, 0.3432], ["Si", 0.2481, 0.9981, 0.3411], ["Si", 0.991, 0.7423, 0.3406], ["Si", 0.2449, 0.4951, 0.3423], ["Si", 0.5042, 0.2541, 0.3414], ["Si", 0.7477, 0.9972, 0.3424], ["Si", 0.4974, 0.7483, 0.3428], ["Si", 0.7473, 0.498, 0.3438], ["Si", 0.125, 0.125, 0.2985], ["Si", 0.375, 0.375, 0.2985], ["Si", 0.125, 0.625, 0.2985], ["Si", 0.375, 0.875, 0.2985], ["Si", 0.625, 0.125, 0.2985], ["Si", 0.875, 0.375, 0.2985], ["Si", 0.625, 0.625, 0.2985], ["Si", 0.875, 0.875, 0.2985], ["Si", 0.0, 0.0, 0.2559], ["Si", 0.25, 0.25, 0.2559], ["Si", 0.0, 0.5, 0.2559], ["Si", 0.25, 0.75, 0.2559], ["Si", 0.5, 0.0, 0.2559], ["Si", 0.75, 0.25, 0.2559], ["Si", 0.5, 0.5, 0.2559], ["Si", 0.75, 0.75, 0.2559], ["Si", 0.125, 0.375, 0.2132], ["Si", 0.375, 0.125, 0.2132], ["Si", 0.125, 0.875, 0.2132], ["Si", 0.375, 0.625, 0.2132], ["Si", 0.625, 0.375, 0.2132], ["Si", 0.875, 0.125, 0.2132], ["Si", 0.625, 0.875, 0.2132], ["Si", 0.875, 0.625, 0.2132], ["Si", 0.0, 0.25, 0.1706], ["Si", 0.25, 0.0, 0.1706], ["Si", 0.0, 0.75, 0.1706], ["Si", 0.25, 0.5, 0.1706], ["Si", 0.5, 0.25, 0.1706], ["Si", 0.75, 0.0, 0.1706], ["Si", 0.5, 0.75, 0.1706], ["Si", 0.75, 0.5, 0.1706], ["Si", 0.125, 0.125, 0.1279], ["Si", 0.375, 0.375, 0.1279], ["Si", 0.125, 0.625, 0.1279], ["Si", 0.375, 0.875, 0.1279], ["Si", 0.625, 0.125, 0.1279], ["Si", 0.875, 0.375, 0.1279], ["Si", 0.625, 0.625, 0.1279], ["Si", 0.875, 0.875, 0.1279], ["Si", 0.9954, 0.0004, 0.0826], ["Si", 0.2544, 0.245, 0.0878], ["Si", 0.9966, 0.4987, 0.0869], ["Si", 0.2567, 0.7522, 0.0867], ["Si", 0.5019, 0.0026, 0.0828], ["Si", 0.7489, 0.2456, 0.0813], ["Si", 0.4983, 0.5065, 0.0865], ["Si", 0.7559, 0.7492, 0.084], ["Si", 0.1261, 0.37, 0.0495], ["Si", 0.3775, 0.1354, 0.0401], ["Si", 0.1343, 0.8745, 0.0448], ["Si", 0.388, 0.6419, 0.0421], ["Si", 0.616, 0.3807, 0.0436], ["Si", 0.8735, 0.1217, 0.0324], ["Si", 0.6352, 0.8797, 0.0409], ["Si", 0.8828, 0.621, 0.0406], ["Si", 0.0342, 0.2394, 1.0], ["Si", 0.2324, 0.0237, 0.0018], ["Si", 0.0542, 0.7107, 0.0049], ["Si", 0.2509, 0.5048, 0.0133], ["Si", 0.4537, 0.3073, 0.0002], ["Si", 0.7481, 0.9817, 0.9867], ["Si", 0.54, 0.7409, 0.9956], ["Si", 0.7276, 0.5164, 0.0018], ["Zr", 0.8497, 0.3819, 0.5144], ["O", 0.409, 0.2307, 0.6986], ["O", 0.3385, 0.7365, 0.8223], ["O", 0.1959, 0.6124, 0.6235], ["O", 0.6781, 0.9359, 0.7921], ["O", 0.2389, 0.1933, 0.8841], ["O", 0.6176, 0.1321, 0.7428], ["O", 0.9525, 0.3226, 0.8631], ["O", 0.6375, 0.4355, 0.7896], ["O", 0.4428, 0.4794, 0.8285], ["O", 0.0271, 0.5176, 0.8308], ["O", 0.0684, 0.0004, 0.4662], ["Zr", 0.9984, 0.0423, 0.7707], ["O", 0.3635, 0.4649, 0.7342], ["O", 0.7643, 0.2591, 0.5697], ["Zr", 0.6187, 0.0966, 0.8175], ["Zr", 0.0353, 0.6969, 0.6309], ["P", 0.5486, 0.3861, 0.8239], ["O", 0.5037, 0.5574, 0.4692], ["Zr", 0.1726, 0.0317, 0.908], ["O", 0.4954, 0.6198, 0.68], ["O", 0.1397, 0.4716, 0.7048], ["O", 0.1335, 0.9081, 0.7726], ["O", 0.293, 0.163, 0.769], ["O", 0.8758, 0.8904, 0.7504], ["P", 0.1682, 0.2779, 0.625], ["O", 0.8508, 0.1314, 0.7313], ["Zr", 0.5145, 0.8148, 0.7988], ["O", 0.7245, 0.033, 0.5838], ["O", 0.51, 0.2725, 0.9551], ["O", 0.7, 0.738, 0.4748], ["O", 0.0182, 0.2535, 0.6234], ["Zr", 0.8916, 0.1375, 0.865], ["Zr", 0.4489, 0.8152, 0.6775], ["O", 0.609, 0.3566, 0.8654], ["O", 0.6039, 0.7765, 0.6409], ["Zr", 0.602, 0.5675, 0.7354], ["O", 0.9211, 0.6443, 0.7723], ["O", 0.795, 0.1902, 0.641], ["O", 0.0462, 0.019, 0.7036], ["Zr", 0.1483, 0.8615, 0.7062], ["O", 0.1184, 0.8468, 0.889], ["O", 0.4314, 0.9881, 0.4674], ["O", 0.5323, 0.8046, 0.9495], ["Zr", 0.3224, 0.5606, 0.7878], ["O", 0.6235, 0.3822, 0.7118], ["O", 0.0196, 0.7889, 0.9642], ["Zr", 0.2451, 0.3112, 0.7317], ["O", 0.415, 0.4393, 0.6396], ["O", 0.2607, 0.9872, 0.8493], ["O", 0.0625, 0.2348, 0.7453], ["Zr", 0.9474, 0.7711, 0.9086], ["O", 0.7987, 0.878, 0.952], ["P", 0.7154, 0.1634, 0.6011], ["O", 0.7956, 0.251, 0.4731], ["O", 0.2455, 0.1749, 0.4685], ["Zr", 0.0313, 0.3382, 0.8048], ["O", 0.6924, 0.6993, 0.5733], ["Zr", 0.8567, 0.3844, 0.6199], ["Zr", 0.2508, 0.9716, 0.6049], ["Zr", 0.7541, 0.2937, 0.7487], ["O", 0.7946, 0.2451, 0.9118], ["O", 0.1489, 0.656, 0.7849], ["O", 0.2762, 0.9739, 0.9561], ["O", 0.3716, 0.3704, 0.4404], ["Zr", 0.3358, 0.1514, 0.8353], ["O", 0.2222, 0.1545, 0.6065], ["O", 0.1295, 0.1282, 0.9845], ["Zr", 0.745, 0.8569, 0.6082], ["O", 0.7663, 0.2079, 0.8073], ["O", 0.8966, 0.4055, 0.7666], ["O", 0.9298, 0.5446, 0.6459], ["O", 0.7866, 0.8004, 0.8729], ["Zr", 0.9371, 0.5353, 0.711], ["O", 0.4521, 0.0081, 0.7956], ["Zr", 0.8166, 0.8102, 0.8061], ["O", 0.4931, 0.2647, 0.8055], ["O", 0.5814, 0.1908, 0.6151], ["O", 0.7688, 0.4475, 0.9595], ["O", 0.7644, 0.9386, 0.6658], ["O", 0.4839, 0.5946, 0.5639], ["O", 0.2569, 0.8122, 0.4641], ["O", 0.9069, 0.9775, 0.8232], ["O", 0.2865, 0.7246, 0.6962], ["Zr", 0.1861, 0.8318, 0.8299], ["O", 0.4556, 0.6674, 0.7606], ["P", 0.0218, 0.6305, 0.8048], ["O", 0.3433, 0.4068, 0.9884], ["O", 0.1203, 0.6225, 0.4398], ["Zr", 0.6056, 0.6275, 0.5164], ["O", 0.9578, 0.4641, 0.4717], ["O", 0.6319, 0.6245, 0.9882], ["O", 0.8734, 0.8744, 0.44], ["Zr", 0.5778, 0.6015, 0.6147], ["O", 0.763, 0.595, 0.7111], ["O", 0.7115, 0.0532, 0.8726], ["Zr", 0.533, 0.3231, 0.6592], ["O", 0.317, 0.9572, 0.7037], ["O", 0.2085, 0.3942, 0.792], ["Zr", 0.647, 0.8869, 0.9072], ["Zr", 0.4286, 0.0755, 0.7345], ["O", 0.6733, 0.4413, 0.6276], ["O", 0.5456, 0.9048, 0.7226], ["Zr", 0.9845, 0.1903, 0.6858], ["Zr", 0.9036, 0.4096, 0.9191], ["O", 0.172, 0.2368, 0.6752], ["O", 0.2413, 0.9524, 0.5451], ["O", 0.6201, 0.1199, 0.4391], ["O", 0.9383, 0.5929, 0.9105], ["O", 0.9932, 0.0578, 0.9075], ["O", 0.0114, 0.3261, 0.9592], ["O", 0.9311, 0.4346, 0.5675], ["O", 0.6485, 0.0491, 0.9537], ["O", 0.1497, 0.5983, 0.9902], ["O", 0.5459, 0.842, 0.8578], ["O", 0.8818, 0.3524, 0.691], ["Zr", 0.2869, 0.55, 0.6719], ["Zr", 0.2487, 0.9886, 0.4849], ["O", 0.137, 0.8683, 0.6399], ["O", 0.0294, 0.7118, 0.6945], ["O", 0.998, 0.7432, 0.8338], ["O", 0.9126, 0.7992, 0.6017], ["O", 0.4946, 0.1263, 0.8695], ["Zr", 0.6182, 0.2029, 0.9131], ["Zr", 0.7309, 0.9759, 0.7233], ["O", 0.4039, 0.905, 0.6251], ["O", 0.6692, 0.7062, 0.7848], ["O", 0.7086, 0.4841, 0.5169], ["O", 0.0452, 0.1553, 0.8202]]}, "definitions": "The barrier for holes is the channel's valence edge less the insulator's, and that for electrons is the insulator's conduction edge less the channel's. By our own rule, the glass's valence edge passes over one filled level for every 20 anions, which in oxides usually puts it 0.2 to 0.7 eV under the highest, and with nitrogen can put it further. Its conduction edge passes over up to as many empty levels that are spread over fewer than ten atoms.", "run_times": ["r²SCAN and HSE06 on the channel's crystal in our DFT code (8 atoms): 26 s on 16 vCPUs (Intel Xeon).", "melt, quench and vibrations of the glass with PET-MAD, 6 runs (107 atoms): 3,050 to 3,135 s each on 4 vCPUs (AMD EPYC).", "r²SCAN relaxation of the glass in our DFT code, 6 runs (107 atoms): 244 to 1,217 s each on 16 vCPUs (AMD EPYC, Intel Xeon).", "levels of the glass in our DFT code, once with HSE06 and twice with dielectric-dependent PBE0, 6 runs (107 atoms): 232 to 484 s each on 16 vCPUs (AMD EPYC, Intel Xeon).", "melt and quench of the insulator on the channel with PET-MAD, 10 runs (217 atoms): 578 to 1,418 s each on 16 vCPUs (AMD EPYC, Intel Xeon).", "r²SCAN relaxation of the stack in our DFT code, 10 runs (217 atoms): 130 to 360 s each on 16 vCPUs (AMD EPYC, Intel Xeon)."]}